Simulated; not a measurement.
{"formula": "CaGa2O4", "space_group": "Pna2_1", "property": "elastic stiffness", "method": {"name": "r²SCAN, from the stresses under strains of about 1% with the atoms relaxed, at 0 K", "program": "dft", "known_error": "In our tests of r²SCAN on semiconductors and insulators without moments, the bulk modulus was typically 6% from the measured one (167 crystals), and the shear modulus 4%, mostly too high (57)."}, "notes": ["The constants are the independent ones, in Voigt's notation, with x along a and y in the plane of a and b.", "The first three moduli are a polycrystal's, as Hill's means of Reuss's and Voigt's bounds, and they give the sound speeds and the Debye temperature. The hydrostatic bulk modulus is a single crystal's, in the limit of zero pressure. The minimum conductivity is Cahill's estimate of what vibrations alone would carry in the same solid fully disordered, at high temperature, and isn't the crystal's.", "An elastically stable crystal can still have unstable vibrations.", "The remaining notes are on the crystal's structure and ground state.", "The gap in r²SCAN is typically 20 to 30% too narrow, by our tests."], "structure": {"cell": {"a": 10.329, "b": 7.727, "c": 9.133}, "sites": [["Ca", "4a", 0.1144, 0.0027, 0], ["Ca", "4a", 0.1796, 0.4933, 0.0482], ["Ga", "4a", 0.094, 0.6853, 0.6717], ["Ga", "4a", 0.1166, 0.2838, 0.6729], ["Ga", "4a", 0.129, 0.6917, 0.3448], ["Ga", "4a", 0.1517, 0.2399, 0.3458], ["O", "4a", 0.0314, 0.4764, 0.6081], ["O", "4a", 0.0423, 0.2404, 0.8529], ["O", "4a", 0.047, 0.1729, 0.1944], ["O", "4a", 0.0921, 0.1338, 0.5157], ["O", "4a", 0.1798, 0.6578, 0.8443], ["O", "4a", 0.1974, 0.4706, 0.3193], ["O", "4a", 0.2058, 0.7455, 0.5223], ["O", "4a", 0.2037, 0.7946, 0.1789]], "relaxed_in": "r²SCAN", "starting_structure": "a measured one from the Crystallography Open Database"}, "values": {"bulk_modulus_GPa": 88.0, "shear_modulus_GPa": 41.3, "young_modulus_GPa": 107, "poisson_ratio": 0.3, "elastically_stable": true, "elastic_constants_GPa": {"C11": 176, "C12": 61.2, "C13": 78.2, "C22": 121, "C23": 37.3, "C33": 167, "C44": 29.1, "C55": 52.1, "C66": 36.2}, "density_g_per_cm3": 4.44, "hydrostatic_bulk_modulus_GPa": 85.0, "bulk_modulus_bounds_GPa": [85.0, 90.9], "shear_modulus_bounds_GPa": [40.0, 42.7], "universal_anisotropy_index": 0.4, "bulk_over_shear_modulus": 2.13, "young_moduli_along_x_y_z_GPa": [123, 99.3, 132], "linear_compressibilities_along_x_y_z_per_TPa": [1.89, 6.15, 3.72], "longitudinal_sound_speed_km_per_s": 5.68, "transverse_sound_speed_km_per_s": 3.05, "mean_sound_speed_km_per_s": 3.41, "debye_temperature_K": 431, "minimum_lattice_thermal_conductivity_W_per_m_K": 1.2}, "ground_state": {"method": "r²SCAN", "program": "dft", "energy_above_hull_meV_per_atom": 0, "magnetic_order": "none"}, "run_times": {"this_property": ["r²SCAN relaxation in a fixed cell for the elastic constants, 7 runs (56 atoms, 36 k-points): from 30 s (1 step) to 1.8 min (5 steps) on 16 vCPUs (AMD EPYC), summing to 9.0 min."]}}